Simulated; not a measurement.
{"material": "A free film of polar orthorhombic (Pca2₁) Hf0.5Zr0.5O2 with (011) faces, 8 layers of cations thick, at -1.5% biaxial strain, bare", "series": ["A free film of polar orthorhombic (Pca2₁) Hf0.5Zr0.5O2 with (011) faces, 8 layers of cations thick, bare. What changes is the strain.", "A free film of a compound in the phase polar orthorhombic (Pca2₁) with (011) faces, 8 layers of cations thick, at -1.5% biaxial strain, bare. What changes is the compound.", "A free film of Hf0.5Zr0.5O2 with faces that come from the fluorite cube's {110}, 8 layers of cations thick, at -1.5% biaxial strain, bare. What changes is the phase and its face.", "A free film of polar orthorhombic (Pca2₁) Hf0.5Zr0.5O2 with (011) faces, 8 layers of cations thick, at -1.5% biaxial strain. What changes is what cancels the polarisation's bound charge."], "method": "Plane-wave PAW DFT in VASP 6.6.1, with static nuclei and a 600 eV cutoff, on a neutral periodic film of Zr8Hf8O32 with 14 Å of vacuum and a dipole correction. It was cut from the crystal's r²SCAN+rVV10 structure (indexed on a cell of 5.248, 5.039 and 5.061 Å at 90.0°, 90.2° and 90.0°), with a face of 5.169 × 7.035 Å at 89.9°. Hf and Zr fill alternate planes, which cross the film. Energies are on a 2×1 k-mesh that is shifted off Γ. Levels are on a 2×2 one with Γ, which can miss a band's edge, and so are HSE06's energies, as differences from r²SCAN+rVV10's. One-shot HSE06 is HSE06's energy and levels on r²SCAN+rVV10's orbitals, without self-consistency. There is no vibrational energy, substrate or electrode. The learned potential PET-MAD, with an electrostatic term of ours, relaxed 944 arrangements of a face on 2 cuts between the layers of cations, with the inside held, and then 56 whole films. It also relaxed 12 starts made from the forms that like films take at another thickness or strain, in a smaller cell or in a like compound, or from its own with Hf and Zr exchanged. This film comes from such a start. With steps from PET-MAD, r²SCAN+rVV10 relaxed 5 structures, and this is the lowest that keeps the phase. The others ended +0.47, -2.09, -2.09 and -2.10 eV from it. One that only DFT keeps may have little or no barrier against leaving its phase. No larger cell was searched, and no other phase unless this film or a like one fell into it. Every atom was free, with no symmetry. The other functionals' values are single points on that structure and on its crystal's. By our own marks, a film keeps its phase if at most a twentieth of its middle layers' bonds break, as few are new, and as vectors they lie within 0.35 Å of the crystal's on average. A bond that moves by over 1.2 Å counts as broken.", "known_errors": ["r²SCAN+rVV10's bare surface energies, as means over Wulff shapes, against 17 measured on oxides, nearly all by calorimetry on powders: 28% off on average (our mark is 25%), and 7 are too large in size; the changes between them are 79% off (mark 50%), and 37 of 49 go the right way. This missed our marks. The measurements disagree too: monoclinic ZrO2 has 3.45 J/m² by its heat of solution (Radha et al., 2009), and 1.93 by that of adsorbing water (Drazin and Castro, 2015).", "r²SCAN+rVV10's shifts of the outer atoms, against 18 from diffraction on TiO2, Al2O3, MgO and ZnO: 64% off on average (our mark is 40%), and 12 are too large in size; 16 of 18 have the right sign. This missed our marks.", "The crystals' ionisation energies in HSE06, one-shot or self-consistent, against 9 from photoemission on oxides and GaN: 7% off on average (our mark is 10%), and 3 are too large in size; the changes between them are 71% off (mark 50%), and 24 of 27 go the right way. This missed our marks.", "A search with twice the effort, from another seed, found a lower form, by over 0.02 J/m², in 0 of 40 bare films that keep their phase. The largest gain was 0.00 J/m², or 0% of their mean surface energy.", "The records give the forms so found, but a film with no such start may have missed as much.", "In PBEsol, Quantum ESPRESSO's energies for each area differ from VASP's by 1.1% on average, in 82 of our bare films.", "On average over the 306 of our bare Hf0.5Zr0.5O2 films that had both, one-shot HSE06 differs from self-consistent HSE06 by 0.2% in the energy for each area, +0.05 eV (+0.6%) in the ionisation energy and +0.13 eV (+2.4%) in the gap."], "doubts": ["Some of these results are doubtful; see the notes after them."], "thickness_at_the_crystal's_density_nm": 1.45, "r²SCAN+rVV10_phase": "Of the 81 bonds that its middle has as cut, it has broken 2, and it has made 3 new. As vectors they lie 0.35 Å from the crystal's. The coordination there is 6.5. So it keeps its phase. It is only metastable, as another film that was found lies 2.10 eV a cell (131 meV per cation) lower in r²SCAN+rVV10, at the same lattice. Of the 81 bonds that that one's middle has as cut, it has broken 9, and it has made 9 new. As vectors they lie 0.64 Å from the crystal's. The coordination there is 6.5. So it has left its phase, as it was cut. Of the compound's crystals that we calculated, each turned and strained to fit, the nearest to its middle is tetragonal (P4₂/nmc), with the atoms a root-mean-square 0.22 Å off, and the next is polar orthorhombic (Pca2₁), at 0.45 Å. That is no close fit.", "energies": {"about": "The film's energy over that of its crystal under the same strain, for the area of its two faces, so it's their mean.", "excess_energy_J_per_m2": {"r²SCAN+rVV10": 2.101, "r²SCAN": 1.839, "PBEsol": 1.707, "LDA": 1.94, "one-shot HSE06": 1.699, "HSE06": 1.694, "spread_as_percent_of_the_main_value": 19}, "the_compound's_usual_phase": "monoclinic (P2₁/c)", "the_film's_energy_over_that_phase's_crystal_meV_per_cation": {"r²SCAN+rVV10": 653.4, "r²SCAN": 600.5, "PBEsol": 554.1, "LDA": 590.8, "one-shot HSE06": 565.9, "HSE06": 564.9}, "its_own_crystal's_part_of_that_meV_per_cation": {"r²SCAN+rVV10": 57.4, "r²SCAN": 78.8, "PBEsol": 69.8, "LDA": 40.3, "one-shot HSE06": 83.9, "HSE06": 84.4}}, "r²SCAN+rVV10_stress": {"about": "The film's stress beyond its crystal's, as the mean of its two faces. It's positive where a face would shrink, and x is along the cell's first axis.", "excess_stress_N_per_m": {"xx": -1.71, "yy": 1.75, "xy": -2.35}, "the_crystal's_own_GPa": {"xx": -6.62, "yy": -5.5, "xy": -0.04}}, "r²SCAN+rVV10_polarisation": {"the_crystal's_bound_charge_by_formal_charges": "0.98 e on each face of the cell (43 μC/cm²), positive on the bottom", "cations'_mean_shift_against_the_anions_along_x_y_and_the_normal_A": {"in_the_crystal": [0.016, 0.199, -0.221], "in_the_film's_middle": [0.031, 0.112, -0.048]}, "about_that_shift": "The film's is the crystal's, plus the mean change in each middle cation's offset from the centre of the 8 anions that are its nearest in the unstrained crystal.", "that_shift_in_the_middle_along_the_crystal's_as_percent_of_it": 38}, "levels_eV": {"the_top's_vacuum_over_the_bottom's": {"r²SCAN+rVV10": 2.03, "r²SCAN": 2.04, "PBEsol": 1.86, "LDA": 1.85, "HSE06": 2.18}, "about_the_edges": "Against the vacuum beside each face. The film's own edges are its last filled and first empty levels, wherever in the film they lie. The crystal's edges are those of the bulk, placed by the mean potential at the middle layers' cations, so they leave out surface states and confinement.", "the_film's_own_edges": {"r²SCAN+rVV10": {"top": {"ionisation_energy": 6.49, "electron_affinity": 3.79}, "bottom": {"ionisation_energy": 4.45, "electron_affinity": 1.75}, "gap": 2.7}, "one-shot HSE06": {"top": {"ionisation_energy": 7.24, "electron_affinity": 3.44}, "bottom": {"ionisation_energy": 5.2, "electron_affinity": 1.4}, "gap": 3.8}, "HSE06": {"top": {"ionisation_energy": 7.19, "electron_affinity": 3.64}, "bottom": {"ionisation_energy": 5.01, "electron_affinity": 1.47}, "gap": 3.54}}, "the_crystal's_edges": {"r²SCAN+rVV10": {"top": {"ionisation_energy": 7.32, "electron_affinity": 2.73}, "bottom": {"ionisation_energy": 5.28, "electron_affinity": 0.69}, "gap": 4.59}, "one-shot HSE06": {"top": {"ionisation_energy": 8.07, "electron_affinity": 2.26}, "bottom": {"ionisation_energy": 6.03, "electron_affinity": 0.23}, "gap": 5.8}, "HSE06": {"top": {"ionisation_energy": 8.09, "electron_affinity": 2.36}, "bottom": {"ionisation_energy": 5.91, "electron_affinity": 0.18}, "gap": 5.72}}}, "r²SCAN+rVV10_structure": {"about": "Coordinations are Hoppe's effective ones, with their weighted bond lengths. An anion's charge is Bader's, with its hydrogens'. A face's anions are those down to 1.2 Å under its outer layer of cations.", "space_group_within_0.05_A": "P1", "its_cut_leaves_two_like_faces": false, "the_crystal": {"coordination": 6.8, "bond_A": 2.13, "bader_charge_e": 2.67, "anions": ["4 O on 3 cations at 2.10 Å, -1.33 e", "4 O on 4 cations at 2.17 Å, -1.34 e"]}, "layers_of_cations_from_the_top": {"coordination": [5.3, 6.2, 6.8, 6.6, 6.3, 6.4, 6.7, 5.4], "bond_A": [2.078, 2.113, 2.122, 2.109, 2.108, 2.116, 2.132, 2.067], "bader_charge_e": [2.61, 2.64, 2.66, 2.65, 2.66, 2.66, 2.65, 2.57]}, "spacings_between_them_A": [1.505, 2.065, 1.514, 2.064, 1.743, 2.032, 1.384], "their_changes_from_the_crystal's_percent": [-16.5, 13.6, -16.0, 13.6, -3.3, 11.8, -23.2], "each_face's_anions_and_any_foreign_ones_inside": {"top": ["2 O on 2 cations at 2.00 Å, -1.24 e", "3 O on 3 cations at 2.10 Å, -1.31 e"], "bottom": ["1 O on 2 cations at 2.00 Å, -1.27 e", "3 O on 3 cations at 2.13 Å, -1.32 e"]}, "cell_A": [[5.169, 0.0, 0.0], [0.018, 7.035, 0.0], [0.0, 0.0, 27.6]], "fractional_positions": {"O": "0.3584 0.0016 0.7461; 0.2205 0.5274 0.7273; 0.6888 0.4828 0.7191; 0.8232 0.8912 0.7182; 0.0790 0.2421 0.6775; 0.1958 0.7738 0.6577; 0.5648 0.1621 0.6569; 0.6757 0.7255 0.6461; 0.7979 0.4098 0.6025; 0.2693 0.4854 0.6005; 0.2108 0.0372 0.5923; 0.7130 0.9860 0.5800; 0.0850 0.7534 0.5458; 0.5887 0.6458 0.5289; 0.2223 0.2698 0.5206; 0.7161 0.2499 0.5184; 0.3204 0.9446 0.4798; 0.9111 0.5537 0.4636; 0.8081 0.9583 0.4599; 0.4182 0.4695 0.4380; 0.1239 0.2154 0.4172; 0.2576 0.7652 0.3936; 0.6211 0.1470 0.3882; 0.7573 0.7171 0.3849; 0.8807 0.3910 0.3385; 0.3382 0.4798 0.3320; 0.2781 0.0198 0.3273; 0.7892 0.9757 0.3164; 0.7173 0.6364 0.2725; 0.2135 0.7507 0.2621; 0.2976 0.2457 0.2562; 0.8090 0.2395 0.2539", "Zr": "0.4077 0.2577 0.7186; 0.9090 0.9952 0.6547; 0.4197 0.7703 0.5899; 0.9648 0.4910 0.5390; 0.4886 0.1923 0.4572; 0.9730 0.9845 0.3884; 0.5055 0.7512 0.3259; 0.0393 0.4800 0.2748", "Hf": "0.4734 0.7553 0.7143; 0.9649 0.5220 0.6691; 0.4850 0.2507 0.5843; 0.9987 0.0233 0.5255; 0.5619 0.7192 0.4578; 0.0720 0.5006 0.4002; 0.5641 0.2402 0.3155; 0.0682 0.0184 0.2663"}}, "notes_on_the_results": {"doubts": ["By formal charges, the crystal's polarisation and any moved ions leave over 11 μC/cm² on each face. So its energy and stress include those of the field and the changed polarisation throughout it, and aren't its faces' own.", "Any faces with which it leaves its phase are passed over, so its faces needn't be those that it has at other thicknesses.", "No barrier towards the lower film was calculated, so this one may only rest on a shoulder on the way there."]}, "run_times": ["a crystal's r²SCAN+rVV10 relaxation in VASP, with steps from PET-MAD, 5 runs (12 to 24 atoms): 246 to 776 s each on 16 vCPUs (AMD EPYC, Intel Xeon).", "a crystal's r²SCAN+rVV10 relaxation in VASP, with steps from PET-MAD (12 atoms): 468 s on 8 vCPUs (AMD EPYC).", "a search of the faces with the learned potential PET-MAD, 2 runs (48 atoms): 517 to 832 s each on 16 vCPUs (AMD EPYC, Intel Xeon).", "a film's r²SCAN+rVV10 relaxation in VASP, with steps from PET-MAD, 7 runs (48 atoms): 519 to 2,174 s each on 16 vCPUs (AMD EPYC, Intel Xeon).", "relaxations with the learned potential PET-MAD (48 atoms): 114 s on 8 vCPUs (AMD EPYC).", "a film's single points in VASP, in r²SCAN+rVV10, r²SCAN, PBEsol and the LDA, with Bader's charges by critic2 (48 atoms): 541 s on 16 vCPUs (AMD EPYC).", "a film's one-shot HSE06 single point in VASP, after one in r²SCAN+rVV10 (48 atoms): 627 s on 16 vCPUs (Intel Xeon).", "a film's HSE06 single point in VASP, after one in r²SCAN+rVV10 (48 atoms): 4,949 s on 32 vCPUs (AMD EPYC).", "a crystal's single points in VASP, in r²SCAN+rVV10, r²SCAN, PBEsol and the LDA, with Bader's charges by critic2, 2 runs (12 atoms): 135 to 177 s each on 8 vCPUs (AMD EPYC).", "a crystal's one-shot HSE06 single point in VASP, after one in r²SCAN+rVV10, 4 runs (12 atoms): 174 to 210 s each on 8 vCPUs (AMD EPYC).", "a crystal's HSE06 single point in VASP, after one in r²SCAN+rVV10, 4 runs (12 atoms): 929 to 1,441 s each on 32 vCPUs (AMD EPYC).", "a crystal's single points in VASP, in r²SCAN+rVV10, r²SCAN, PBEsol and the LDA, with Bader's charges by critic2, 2 runs (12 atoms): 169 to 322 s each on 16 vCPUs (AMD EPYC)."]}